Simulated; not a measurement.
{"formula": "Fe2IrPt", "space_group": "I4/mmm", "property": "magnetocrystalline anisotropy and orbital moments", "method": {"name": "r²SCAN with spin–orbit coupling, in the projected form, by second variation, summed by tetrahedra", "program": "dft", "known_error": "On 20 ferromagnetic metals in our tests, given their measured structures and orders, it had the measured easy direction for 16 and the anisotropy constant within a factor of two for 10, but another order can reverse its sign. r²SCAN has no unique form for spins that can tilt. On 60 random magnets with small cells, in the DFT code but with smearing, older PAW data and coarser k-meshes, the spin–orbit part in its multicollinear form, which we trust less, differed from the projected form's by a median of 21%, and had the other sign for 6. In the projected form, second variation came within 10% of self-consistent runs for 56 of the 58 of those that had both."}, "notes": ["With so heavy an element, second variation can be a third off a self-consistent result.", "The anisotropy is for 0 K, and includes the dipolar energy. We haven't tested the orbital moments against measurements.", "The remaining notes are on the crystal's structure and ground state.", "r²SCAN puts the magnetic metals Cr, Fe and Co too low in energy beside many of their compounds, so one that has been made can seem unstable, most of all where that element is among its competing phases.", "r²SCAN can give a metal moments that are too large, or that the real one lacks, and can choose the wrong order."], "structure": {"cell": {"a": 3.94, "c": 7.006}, "sites": [["Fe", "4d", 0, 0.5, 0.25], ["Ir", "2a", 0, 0, 0], ["Pt", "2b", 0, 0, 0.5]], "relaxed_in": "r²SCAN", "starting_structure": "a calculated one from the Alexandria database"}, "values": {"anisotropy_constant_MJ_per_m3": -13.5, "anisotropy_energy_meV_per_magnetic_atom": -2.3, "easy_plane_at_right_angles_to": "c", "direction_is_clear_of_the_k_point_error": true, "orbital_moments_μB": {"spins along c": {"Fe": 0.08}, "spins along a": {"Fe": 0.075}}}, "ground_state": {"method": "r²SCAN", "program": "dft", "energy_above_hull_meV_per_atom": 5, "magnetic_order": "antiferromagnetic"}, "notes_on_the_results": {"notes": ["In the calculated order, spins are opposed in all of the Fe–Fe pairs at 2.79 Å and in all at 3.50 Å. The real crystal's pattern can be another.", "Spin–orbit coupling is added to the collinear state by second variation. In r²SCAN the spin moments within atomic spheres are Fe ±3.29 μB.", "The spins lie in the plane at right angles to c. Along c they cost 2.29 meV per magnetic atom more, so K = −13.48 MJ/m³, to within about 0.27 from the k-points and how they are summed.", "In meV per magnetic atom, the energy along a less that along c is made of −2.30 from spin–orbit coupling in second variation with smearing, −0.02 from removing the smearing and +0.04 from the dipolar fields between the atoms (without a sample's shape). Half the change in each element's spin–orbit energy is Fe −0.17, Ir −0.77, Pt −0.99. That splits what two elements cause together equally between them, and would add up to the first part if second order were exact.", "Orbital moments are means over a site's atoms, projected on orthogonalised (Löwdin) atomic orbitals, in second variation, and positive where parallel to the atom's spin.", "The dipolar part is summed over the spin density of the run without spin–orbit coupling. It leaves out each atom's field on itself, taking an atom to be all the points that lie nearest to it. With touching spheres as the atoms, it would be +0.03 meV per magnetic atom, in place of +0.04.", "In its projected form, r²SCAN sees the spin density only along the direction that is being tested, so a tilt of the spins away from that direction has no exchange field.", "The finest k-mesh has 23,328 points. The directions' energies are summed on it by tetrahedra, which have no smearing but converge more slowly with the k-mesh. The density, the spin and orbital moments and the elements' shares have a Gaussian smearing of 0.1 eV. The PAW data and the cutoff, of 627 eV, are the defaults of the DFT code."]}, "run_times": {"this_property": ["r²SCAN single point (4 atoms, 864 k-points, spin-polarised): 21 s on 4 vCPUs (Intel Xeon).", "NumPy and SciPy, dipolar sum over the spin density: 2 s on 4 vCPUs (Intel Xeon).", "r²SCAN single point with force-theorem magnetic anisotropy, continued from the converged state, 2 runs (4 atoms, 864 k-points, spin-polarised): 4.7 min (6,912-point k-mesh for the non-self-consistent bands) and 9.2 min (23,328-point k-mesh for the non-self-consistent bands) on 4 vCPUs (Intel Xeon).", "Together these used 57 vCPU-minutes."]}}